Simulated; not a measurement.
{"formula": "Ba3CoSb2O9", "space_group": "P-3m1", "property": "electric field gradients and quadrupole couplings", "method": {"name": "r²SCAN+U (U = 2.3 eV on Co)", "program": "dft", "known_error": "In our tests on 74 crystals, none a known magnet or with a U, 83 quadrupole couplings lay typically 10% from the measured ones, but small ones can be far off, and in four salts with nearly degenerate d orbitals Fe's Mössbauer splittings were mostly 1.6 to 3 times too large."}, "notes": ["The gradients are for atoms at rest. Vzz is the tensor's principal value of largest size. A coupling is the size of eQVzz/h, for the isotope's tabulated quadrupole moment Q (Stone, IAEA, INDC(NDS)-0833, 2021). A site's number counts its element's sites in the structure's order.", "Spin–orbit coupling is left out, which can move the gradients at and beside Sb. In our tests it moved some heavy elements' by next to nothing, and Bi's in Bi₂Se₃ by over half.", "The gradients are those of the magnetic state, whose order, uneven filling of the orbitals or slight distortion can give a site a gradient or an asymmetry that the structure's symmetry forbids. Where it makes a site's atoms differ, the largest is given. An NQR line leaves out the hyperfine field of that order, which would split it.", "The remaining notes are on the crystal's structure and ground state.", "In our tests on oxides, the gap in r²SCAN with a U missed measured ones by 0.5 eV on average, and was about as often too wide as too narrow.", "r²SCAN+U can choose the wrong magnetic order, or give one to a crystal that really has none."], "caution": "The crystal's structure or ground state is in some doubt; see the notes after the results.", "structure": {"cell": {"a": 5.777, "c": 7.121}, "sites": [["Ba", "1a", 0, 0, 0], ["Ba", "2d", "1/3", "2/3", 0.3447], ["Co", "1b", 0, 0, 0.5], ["Sb", "2d", "1/3", "2/3", 0.8283], ["O", "3e", 0.5, 0, 0], ["O", "6i", 0.1708, 0.8292, 0.6779]], "relaxed_in": "r²SCAN+U (U = 2.3 eV on Co)", "starting_structure": "a calculated one from the Alexandria database"}, "values": {"sites": {"Ba1": {"Vzz_1e21_V_per_m2": -4.82, "asymmetry": 0.0, "isotope": "137Ba", "quadrupole_coupling_size_MHz": 27.5, "highest_NQR_line_MHz": 13.7}, "Ba2": {"Vzz_1e21_V_per_m2": 3.37, "asymmetry": 0.0, "isotope": "137Ba", "quadrupole_coupling_size_MHz": 19.2, "highest_NQR_line_MHz": 9.61}, "Co": {"Vzz_1e21_V_per_m2": 8.7, "asymmetry": 0.0, "isotope": "59Co", "quadrupole_coupling_size_MHz": 88.3, "highest_NQR_line_MHz": 18.9}, "Sb": {"Vzz_1e21_V_per_m2": 5.02, "asymmetry": 0.03, "Vzz_axis": "along c", "isotope": "121Sb", "quadrupole_coupling_size_MHz": 66.0, "highest_NQR_line_MHz": 19.8}, "O1": {"Vzz_1e21_V_per_m2": 13.8, "asymmetry": 0.01, "isotope": "17O", "quadrupole_coupling_size_MHz": 8.53, "highest_NQR_line_MHz": 2.56}, "O2": {"Vzz_1e21_V_per_m2": 11.0, "asymmetry": 0.05, "isotope": "17O", "quadrupole_coupling_size_MHz": 6.82, "highest_NQR_line_MHz": 2.05}}}, "ground_state": {"method": "r²SCAN+U", "program": "dft", "energy_above_hull_meV_per_atom": 0, "magnetic_order": "antiferromagnetic"}, "notes_on_the_results": {"notes": ["By Löwdin's projections, Sb's p orbital along the axis of Vzz holds 0.59 electrons, and the two across it 0.60 each on average. These counts move charge from anions to cations, so they compare only between sites with like neighbours, and to about 0.03 electron. In our tests an imbalance of under 0.2 electron followed the gradient poorly.", "The remaining notes are on the crystal's structure and ground state.", "The electrons with a U may settle in several states, and this is the lowest that a search found in this cell."]}, "run_times": {"this_property": ["r²SCAN+U single point with electric field gradients (30 atoms, 144 k-points, spin-polarised): 83 s on 16 vCPUs (AMD EPYC).", "r²SCAN+U single point (30 atoms, 144 k-points, spin-polarised): 85 s on 16 vCPUs (AMD EPYC).", "Together these used 45 vCPU-minutes."]}}